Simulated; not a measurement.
{"conductor": "ScAl (CsCl type)", "grain_boundary": "asymmetric 35.4° boundary (1 -4 1)/(-11 -4 5) (Σ27)", "series": ["Asymmetric high-angle grain boundaries in ScAl (CsCl type)", "The asymmetric 35.4° boundary (1 -4 1)/(-11 -4 5) (Σ27) in cubic conductors"], "method_of_the_energies": "Plane-wave PAW DFT in our DFT code, at 0 K, without vibrations or spin–orbit coupling. The periodic cell has 244 atoms, and two boundaries about 17 Å apart, which an inversion makes alike. r²SCAN relaxed its atoms (to 0.015 eV/Å, on a coarser mesh, and without the program's test for saddles) and its third vector. The energies are single points on a mesh of 16 k-points in the whole zone, in a single layer along the normal, with a Gaussian smearing of 0.15 eV extrapolated to none, and with the search for lower electronic states on. Those in PBEsol and RPBE are on r²SCAN's structures, scaled evenly to each method's own bulk volume. The plane waves fade out smoothly around 450 eV in r²SCAN, 450 eV in PBEsol and 450 eV in RPBE. The boundary's energy is the excess over the perfect crystal, on the same k-points in the plane, so that much of their error cancels.", "method_of_the_resistance": "Landauer transmission at zero bias between two semi-infinite perfect crystals, from plane-wave PAW DFT in our DFT code, in r²SCAN, PBEsol and LAK (the meta-GGA of Lebeda, Aschebrock and Kümmel), all on one structure. The junction's potential comes from a slab of 350 atoms, with about 15 Å or more of each crystal, k-points that span 38 Å or more, a Gaussian smearing of 0.1 eV and no search for lower electronic states. Each crystal's potential comes from a bulk run of its own. The plane waves fade out smoothly around 330 eV in r²SCAN, 300 eV in PBEsol and 570 eV in LAK. The conductance per area, G, is averaged over the electrons' energies at 300 K, with the atoms at rest, and is summed over 42 inequivalent k-points in r²SCAN, on a fixed mesh of 10×8. With G₁ and G₂ the perfect crystals' ballistic conductances, the specific resistance is 1/G − (1/G₁ + 1/G₂)/2, a formula that takes the arriving electrons' directions to be randomised. 1 fΩ m² is 10⁻¹⁵ Ω m². The junction is one boundary of the periodic cell, cut midway to the next on each side, and not relaxed again. The program's second, refined self-consistent run was left out.", "structure_found_by": "Learned potentials only proposed the structures. 4 independent searches, and one more from their best, made 19,739 trials on the learned NEP89 and PET-MAD-XS, many with annealing, that varied the grains' slide and the boundary's number of atoms, and exchanged unlike atoms, at the crystal's own composition. The learned PET-MAD ranked the best, and another learned potential annealed the lowest again. r²SCAN relaxed 18 candidates, and this is the lowest that ended soundly, as the relaxation's mesh ranked them. No larger repeat was tried, and the search kept the boundary to a layer about 10 Å thick.", "tests": "These tests began from our usual meshes, which have a single layer of k-points along the normal. We tested one randomly drawn high-angle boundary in each of nine conductors, in r²SCAN. Grains about 1.7 times as thick changed the energy by at most 3%. Outside MoSi2, they changed the resistance by 4% in Cu and by under 2% in the rest. In six, 18 Å of each crystal in place of 11, and a finer sum over k-points, each changed the resistance by under 1%. MoSi2's changed by 7% with a longer slab and by 2% with a finer sum. Searches twice as long, from other seeds, changed the energy by at most 1.9% for eight boundaries in elemental metals and eight in compounds, but two of their resistances by 5 and 9%. For one boundary each in CoAl, RhAl, IrAl, NiSi and NiSi2, 22 Å of each crystal in place of 15 changed the resistance by at most 0.4%, though a crystal's potential had strayed by up to 0.5 eV. On 15 ordered grain boundaries in 11 conductors, 25 Å of each crystal in the slab changed the resistance by at most 0.5%. As a second code, SIESTA with TBtrans repeated 21 of our smaller general boundaries and faults in PBEsol, on the same structures and by the same formula. Of those, 9 had guests, and all were drawn at random. Our DFT code's whole resistance differed from SIESTA's by a median 0.9%, and by at most 19%.", "lab_check": "We found no usable measurement of the resistance of a boundary or fault in such a compound. On elemental metals' clean boundaries this method missed its lab check, as in earlier studies, since real polycrystals resisted up to several times as much. These energies haven't been compared with measurements.", "geometry": {"chosen": "At random, from the boundaries with unlike planes on the two sides that fit a small periodic cell, are turned by over 15° and lie over 10° from a symmetric one, leaving out those near Σ3 to Σ11. It stands for a general boundary, but isn't a draw from a real film's.", "lower grain": {"plane": "(1 -4 1)", "along_x": "[-1 -1 -3]"}, "upper grain": {"plane": "(-11 -4 5)", "along_x": "[-1 -1 -3]"}, "disorientation_deg": 35.4, "that_smallest_equivalent_rotation's_axis_from_the_boundary's_normal_deg": 18, "sigma": 27, "largest_strain_of_either_grain_in_the_plane_percent": 0.0, "r²SCAN_lattice_constants_A": [3.37, 3.37, 3.37]}, "doubts": ["Some of these results are doubtful; see the notes after them."], "energy_J_m2": {"r²SCAN": 0.71, "PBEsol": 0.75, "RPBE": 0.6}, "resistance": {"r²SCAN": {"specific_resistance_fOhm_m2": 4.06, "conductance_per_fOhm_m2": 0.1499, "perfect_crystal's_ballistic_conductance_per_fOhm_m2": {"lower grain": 0.382, "upper grain": 0.383}, "percent_of_channels_reflected": {"lower grain": 60.7, "upper grain": 60.9}, "percent_that_must_reflect_for_want_of_a_channel_at_the_same_wavevector_of_this_cell": {"lower grain": 5.0, "upper grain": 6.0}, "change_in_the_resistance_on_every_other_k_point_percent": -3.2}, "PBEsol": {"specific_resistance_fOhm_m2": 4.04, "conductance_per_fOhm_m2": 0.1496, "perfect_crystal's_ballistic_conductance_per_fOhm_m2": {"lower grain": 0.377, "upper grain": 0.38}, "percent_of_channels_reflected": {"lower grain": 60.4, "upper grain": 60.6}, "percent_that_must_reflect_for_want_of_a_channel_at_the_same_wavevector_of_this_cell": {"lower grain": 5.0, "upper grain": 6.0}, "change_in_the_resistance_on_every_other_k_point_percent": -2.2}, "LAK": {"specific_resistance_fOhm_m2": 4.19, "conductance_per_fOhm_m2": 0.1457, "perfect_crystal's_ballistic_conductance_per_fOhm_m2": 0.374, "percent_of_channels_reflected": 61.1, "percent_that_must_reflect_for_want_of_a_channel_at_the_same_wavevector_of_this_cell": 5.0, "change_in_the_resistance_on_every_other_k_point_percent": -3.1}}, "its_range_across_methods_as_percent_of_their_mean": 3.6, "resistivity_that_one_such_boundary_across_a_line_every_10_nm_would_add_uOhm_cm": {"r²SCAN": 40.6, "PBEsol": 40.4, "LAK": 41.9}, "resistance_over_that_of_a_wall_that_scatters_every_electron_at_random": {"r²SCAN": 1.6, "PBEsol": 1.5, "LAK": 1.6}, "copper_by_the_same_methods": {"of": "the same boundary", "specific_resistance_fOhm_m2": {"r²SCAN": 0.167, "PBEsol": 0.168, "LAK": 0.171}, "this_one's_over_that": {"r²SCAN": 24, "PBEsol": 24, "LAK": 25}}, "another_form_of_this_boundary": {"about": "In r²SCAN, the highest form on which one of the searches ended, as the relaxation's mesh ranked them.", "energy_J_m2": 0.74, "specific_resistance_fOhm_m2": 3.99}, "the_boundary": {"about": "In r²SCAN, against the perfect crystal with as many atoms. An atom is disturbed if its dozen or so nearest neighbours lie, as a root mean square, over 0.29 Å from their places on either side, where one of the wrong element counts as missing.", "repeat's_area_A2": 144.6, "excess_volume_A3_per_A2": 0.41, "disturbed_atoms_per_nm2": 45.0, "thickness_of_their_layer_A": 12.0, "change_in_pairs_within_3.14_A_per_nm2": {"Al–Al": 28.4, "Al–Sc": -33.2, "Sc–Sc": 5.5}, "shortest_distances_A": {"Al–Al": {"here": 2.54, "in_the_bulk": 3.37}, "Al–Sc": {"here": 2.73, "in_the_bulk": 2.92}, "Sc–Sc": {"here": 3.02, "in_the_bulk": 3.37}}, "roomiest_hole's_distance_to_its_atoms_A": {"here": 2.3, "in_the_bulk": 1.88}}, "structure": {"repeat_in_the_plane_A": [[11.1782, 0.0, 0.0], [-5.081, 12.9341, 0.0]], "lower_crystal": {"fills_the_heights_below_A": 0.0, "vectors_A": [[2.0324, 4.3114, 0.0], [-9.1458, 4.3114, 0.0], [-3.0486, -1.1976, 0.7944]], "atoms_A": [["Sc", -1.524, 12.575, -1.192], ["Al", 1.016, 11.377, -0.397]]}, "atoms_between_A": [["Al", 5.041, 1.562, 0.289], ["Al", 7.182, 5.922, 0.327], ["Sc", 1.511, 5.896, 0.364], ["Sc", -0.554, 1.607, 0.39], ["Sc", 3.584, 10.096, 0.445], ["Al", -1.983, 10.182, 0.567], ["Al", 2.026, 0.408, 1.116], ["Sc", 0.585, 8.907, 1.178], ["Sc", 7.593, 0.439, 1.192], ["Sc", -1.54, 4.582, 1.213], ["Al", 3.966, 4.672, 1.264], ["Al", 6.156, 8.97, 1.27], ["Sc", 6.592, 3.496, 1.836], ["Al", 5.0, 12.121, 1.959], ["Al", 1.07, 3.537, 1.98], ["Sc", -2.485, 7.708, 2.004], ["Al", 3.125, 7.654, 2.072], ["Sc", -0.544, 12.235, 2.092], ["Sc", 5.673, 6.519, 2.665], ["Al", 2.004, 10.951, 2.73], ["Al", 0.072, 6.497, 2.788], ["Sc", 3.581, 2.245, 2.833], ["Sc", -3.598, 10.97, 2.863], ["Al", 8.985, 2.282, 2.914], ["Sc", 0.421, 1.135, 3.435], ["Al", -1.004, 9.735, 3.456], ["Al", 8.083, 5.264, 3.635], ["Al", 6.252, 1.267, 3.641], ["Sc", 4.542, 9.799, 3.653], ["Sc", 2.551, 5.264, 3.774], ["Al", 7.101, 8.428, 4.244], ["Al", 5.289, 4.192, 4.305], ["Sc", 1.584, 8.503, 4.323], ["Sc", -0.511, 4.162, 4.417], ["Sc", 3.512, 12.747, 4.541], ["Al", 2.784, -0.004, 4.639], ["Al", 4.227, 7.237, 4.985], ["Sc", -1.522, 7.371, 5.073], ["Sc", 0.452, 11.72, 5.089], ["Al", 1.958, 2.698, 5.281], ["Al", 6.227, 11.897, 5.287], ["Sc", 7.749, 3.015, 5.536], ["Sc", 4.606, 1.851, 5.909], ["Sc", -2.478, 10.346, 5.983], ["Al", 10.268, 1.658, 6.021], ["Al", 0.884, 6.157, 6.049], ["Sc", 6.63, 6.068, 6.09], ["Al", 2.807, 10.408, 6.234], ["Sc", 5.713, 9.347, 6.49], ["Al", 0.322, 9.222, 6.711], ["Sc", 3.615, 4.75, 6.745], ["Al", -1.793, 5.206, 6.904], ["Sc", 2.858, 7.676, 7.369], ["Sc", 1.328, 0.63, 7.46], ["Al", -1.101, 12.467, 7.462], ["Sc", 0.512, 3.727, 7.522], ["Sc", 6.774, 0.563, 7.57], ["Al", -2.975, 8.013, 7.616], ["Sc", 4.456, 12.218, 7.683], ["Al", 6.074, 3.539, 7.818], ["Al", 5.686, 7.323, 8.494], ["Al", -1.24, 10.076, 8.667], ["Sc", 9.089, 2.497, 8.675], ["Sc", -0.163, 7.294, 8.715], ["Al", 4.347, 9.557, 8.849], ["Sc", 3.682, 2.318, 9.002], ["Sc", -4.063, 10.558, 9.129], ["Al", 2.132, 5.188, 9.22], ["Sc", 7.833, 5.543, 9.25], ["Sc", 1.658, 10.331, 9.285], ["Al", 0.069, 12.598, 9.848], ["Al", 10.857, 0.134, 9.949], ["Al", -0.684, 4.902, 10.043], ["Sc", 4.807, 5.187, 10.152], ["Al", 2.917, 7.726, 10.185], ["Al", -2.563, 8.157, 10.315], ["Al", 6.404, 2.707, 10.318], ["Al", 2.388, 0.093, 10.339], ["Sc", 0.847, 2.653, 10.579], ["Sc", 7.912, 0.309, 10.628], ["Al", 4.357, 10.898, 11.002], ["Sc", 5.758, 8.36, 11.261], ["Al", 0.347, 8.502, 11.314], ["Sc", -1.503, 10.65, 11.376], ["Sc", 8.738, 3.49, 11.785], ["Sc", 1.564, 5.927, 11.855], ["Al", 3.221, 3.562, 11.877], ["Al", 7.121, 5.975, 11.93], ["Sc", 4.597, 1.014, 12.174], ["Al", 1.163, 11.402, 12.2], ["Sc", -4.358, 11.534, 12.303], ["Al", 10.217, 1.04, 12.333], ["Sc", -1.368, 6.544, 12.576], ["Sc", 2.748, 8.972, 12.819], ["Al", 4.285, 6.368, 12.876], ["Al", -3.08, 8.84, 12.947], ["Al", 0.044, 3.924, 13.235], ["Sc", 5.739, 3.855, 13.246], ["Al", 7.324, 1.419, 13.326], ["Sc", 1.719, 1.526, 13.384], ["Sc", 3.675, 11.886, 13.759], ["Al", -1.962, 12.015, 13.892], ["Al", 5.364, 9.522, 13.948], ["Sc", -0.365, 9.537, 14.052], ["Al", 1.036, 7.062, 14.413], ["Al", 8.314, 4.681, 14.428], ["Sc", 6.62, 7.02, 14.512], ["Sc", 2.652, 4.572, 14.574], ["Al", 4.143, 2.036, 14.911], ["Sc", 9.697, 2.102, 14.941], ["Sc", 0.66, 12.519, 14.952], ["Al", -4.911, 12.564, 14.967], ["Al", -1.884, 7.508, 15.434], ["Sc", -3.41, 10.076, 15.486], ["Al", 2.104, 10.052, 15.512], ["Sc", 3.688, 7.586, 15.56], ["Sc", -0.409, 5.073, 15.915], ["Al", 5.163, 5.014, 15.927], ["Al", 1.166, 2.571, 16.018], ["Sc", 6.802, 2.624, 16.05], ["Al", 8.166, 0.046, 16.43], ["Sc", 2.607, 0.14, 16.534]], "upper_crystal": {"fills_the_heights_above_A": 16.561, "vectors_A": [[-11.1782, 0.0, 0.0], [5.081, -12.9341, 0.0], [-4.0648, -2.475, 0.2648]], "atoms_A": [["Sc", 2.657, 0.138, 16.428], ["Al", 5.198, 0.697, 17.752]]}}, "notes_on_the_results": {"doubts": ["One or more candidates' relaxations gave no sound result.", "Atoms in the middle between the two boundaries lie up to 0.2 Å from the crystal's sites, so the junction is strained where it meets the perfect crystals, and a longer cell may give other values.", "The disturbed atoms spread over 12 Å, which leaves on average only 5 Å of undisturbed crystal between one boundary and the next, so thicker grains may give other values."]}, "run_times": ["r²SCAN relaxation of the bulk, in our DFT code (2 atoms): 14 s on one H100.", "search for the boundary's low forms, on the learned potentials NEP89, PET-MAD-XS and PET-MAD, 5 runs: 5,626 to 5,661 s each on 32 vCPUs (AMD EPYC, Intel Xeon).", "anneals by molecular dynamics, and relaxations with a learned potential, and not DFT, 3 runs (236 to 244 atoms): 637 to 680 s each on one shared H100.", "r²SCAN relaxation of a form of the boundary, in our DFT code, 18 runs (236 to 244 atoms): 13 to 36 s each on one H100.", "r²SCAN single points of the grains' perfect crystals, in our DFT code, 2 runs (2 atoms): 12 to 13 s each on one H100.", "r²SCAN single point of the bicrystal, in our DFT code, 2 runs (236 to 244 atoms): 83 to 106 s each on one H100.", "PBEsol relaxation of the bulk, in our DFT code (2 atoms): 8 s on 16 vCPUs (AMD EPYC 9755).", "PBEsol single point of the bicrystal, in our DFT code (244 atoms): 27 s on one H100.", "PBEsol single points of the grains' perfect crystals, in our DFT code (2 atoms): 12 s on one H100.", "RPBE relaxation of the bulk, in our DFT code (2 atoms): 6 s on 16 vCPUs (AMD EPYC).", "RPBE single point of the bicrystal, in our DFT code (244 atoms): 45 s on one H100.", "RPBE single points of the grains' perfect crystals, in our DFT code (2 atoms): 38 s on one H100.", "r²SCAN transmission in our DFT code, 2 runs (346 to 350 atoms): 129 to 141 s each on one H100.", "PBEsol transmission in our DFT code (350 atoms): 130 s on one H100.", "LAK transmission in our DFT code (350 atoms): 700 s on one H100."]}